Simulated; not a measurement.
{"formula": "Y2Ru3Zn", "space_group": "R-3m", "property": "Mössbauer parameters", "of": {"nucleus": "99Ru"}, "method": {"name": "r²SCAN", "program": "dft", "known_error": "In our tests its isomer shifts missed 11 measured ones by 0.06 mm/s on average, of a range of 1.9."}, "notes": ["The parameters are for atoms at rest. Velocities are for the γ ray of 89.4 keV. The coupling is eQVzz, for the excited level's tabulated quadrupole moment Q of +231 mb (Stone, IAEA, INDC(NDS)-0833, 2021).", "The hyperfine field rests on the calculated magnetic order, leaves out its orbital and dipolar parts, which can be as large, and isn't given as a value. In our tests on two oxides, with parallel spins, it was 0.9 and 2.9 times the measured one.", "The isomer shift is against Ru metal, from the density at the nucleus by a straight line that is fitted to the measured shifts of 11 sites. Four of those are complex ions, which we calculated in salts of our own choice. We haven't compared this nucleus's calculated couplings with measured ones.", "The gradients are those of the magnetic state, whose order, uneven filling of the orbitals or slight distortion can give a site a gradient or an asymmetry that the structure's symmetry forbids.", "The remaining notes are on the crystal's structure and ground state.", "r²SCAN can give a metal moments that are too large, or that the real one lacks, and can choose the wrong order."], "caution": "The crystal's structure or ground state is in some doubt; see the notes after the results.", "values": {"sites": {"Ru": {"isomer_shift_mm_per_s": 0.01, "quadrupole_coupling_mm_per_s": -0.36, "Vzz_1e21_V_per_m2": -4.68, "asymmetry": 0.71, "Vzz_axis": "at 36° to its shortest bond (to Zn)", "contact_hyperfine_field_T": null}}}, "structure": {"cell": {"a": 5.342, "c": 12.947}, "sites": [["Y", "6c", 0, 0, 0.3769], ["Ru", "9d", 0.5, 0, 0.5], ["Zn", "3a", 0, 0, 0]], "relaxed_in": "r²SCAN", "starting_structure": "a calculated one from the Alexandria database"}, "ground_state": {"method": "r²SCAN", "program": "dft", "energy_above_hull_meV_per_atom": 1, "magnetic_order": "ferromagnetic", "kind_of_order_is_decided_in_this_method": false}, "notes_on_the_results": {"notes": ["At Ru the calculation gives a contact hyperfine field of −21.4 T, counted as positive along the crystal's net spin moment.", "By Löwdin's projections, Ru's d orbitals hold 7.44 electrons, and dxy + dx²−y² − (dxz + dyz)/2 − dz² is +0.21, with z along the axis of Vzz. These counts move charge from anions to cations, so they compare only between sites with like neighbours, and to about 0.03 electron. A positive imbalance makes Vzz more positive, but uneven p orbitals, which aren't counted, often outweigh it.", "The remaining notes are on the crystal's structure and ground state.", "The magnetic order is undecided, since the lowest states are too close to rank with confidence.", "The ground state leaves out spin–orbit coupling, which is strong on Ru, and can change or remove the moments, and with them the order and any gap."]}, "run_times": {"this_property": ["r²SCAN single point with electric field gradients, 2 runs (6 atoms, spin-polarised): 23 s (12×12×12 k-mesh) and 44 s (16×16×16 k-mesh) on 16 vCPUs (AMD EPYC).", "r²SCAN single point (6 atoms, 1,024 k-points, spin-polarised): 62 s on 4 vCPUs (AMD EPYC).", "Together these used 22 vCPU-minutes."]}}